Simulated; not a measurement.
{"formula": "Ti2Ni2In", "space_group": "P4/mbm", "property": "plasma frequency and Fermi velocity", "method": {"name": "r²SCAN", "program": "The DFT code and BoltzTraP2 26.3.1", "known_error": "In our tests on 28 metals, its plasma frequencies missed the measured ones by 13% in the median and were mostly too high, most of all in the magnets Fe and FeSn, at 1.7 and 2.6 times the measured."}, "notes": ["BoltzTraP2 interpolated the bands from 150 irreducible k-points. The sums over the Fermi surface are at 300 K, without spin–orbit coupling. The plasma frequency is Drude's, unscreened. All electrons are taken to have one mean free path λ, which isn't calculated. Correlations that make electrons heavier are left out."], "values": {"plasma_frequency_eV": 3.46, "rms_fermi_velocity_1e5_m_per_s": 3.55, "resistivity_times_mean_free_path_1e-16_ohm_m2": 15.6, "lowest_plasma_frequency_eV": 2.06, "highest_plasma_frequency_eV": 5.24, "resistivity_times_mean_free_path_along_best_axis_1e-16_ohm_m2": 7.3, "resistivity_times_mean_free_path_along_worst_axis_1e-16_ohm_m2": 35.8}, "structure": {"cell": {"a": 6.933, "c": 3.065}, "sites": [["Ti", "4g", 0.164, 0.664, 0], ["Ni", "4h", 0.3738, 0.8738, 0.5], ["In", "2b", 0, 0, 0.5]], "relaxed_in": "r²SCAN", "starting_structure": "a calculated one from the Alexandria database"}, "ground_state": {"method": "r²SCAN", "program": "dft", "energy_above_hull_meV_per_atom": 0, "magnetic_order": "none"}, "notes_on_the_results": {"notes": ["The plasma frequency is 2.06 eV in the ab plane and 5.24 along c, with a root mean square of 3.46. On their own k-mesh, these sums have 0.53 states per eV and atom at the Fermi level.", "The resistivity times λ is 35.8 × 10⁻¹⁶ Ω m² in the ab plane and 7.30 along c, with a harmonic mean of 15.6."]}, "run_times": {"this_property": ["r²SCAN single point with band energies (10 atoms, 288 k-points, bands at 66 k-points): 24 s on 4 vCPUs (AMD EPYC).", "r²SCAN single point with band energies, 2 runs (10 atoms, 288 k-points): 10 s (bands at 150 k-points) and 14 s (bands at 320 k-points) on 16 vCPUs (AMD EPYC).", "BoltzTraP2, band interpolation and Boltzmann transport, 2 runs (10 atoms): 3 s (7 bands, 66 irreducible k-points) and 3 s (8 bands, 150 irreducible k-points) on 4 vCPUs (Intel Xeon).", "Together these used 8.4 vCPU-minutes."]}}